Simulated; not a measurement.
{"formula": "Ba2MgAu6Si", "space_group": "R-3m", "property": "relaxed structure and formation energy", "method": {"name": "r²SCAN", "program": "dft", "known_error": "On alloys and other crystals with few anions or none in our tests, it missed measured formation enthalpies by 0.05 eV per atom and volumes by 1.5% on average. Its competing phases and elements may have used any of our builds. Put on one zero, their energies agreed within 0.13 meV per atom in nine of ten, but about one magnetic run in fifty ended in another state."}, "notes": ["A learned potential took the relaxation's first steps, and DFT finished it. No distortion of lower symmetry was looked for, except any that an order of spins or orbitals brings, so the crystal may be unstable against one.", "The values with spin–orbit coupling rest on a further run, with no atom moved. All the others leave it out.", "The hull is built from a list of measured and predicted phases of these elements, in the same method. Most of those were relaxed by a learned potential and then loosely by DFT, which in a few left the potential's cell as it was.", "In our tests the cohesive energies of 22 transition metals missed by 0.4 eV per atom on average, and a compound carries its elements' errors in proportion.", "The states at the Fermi level are averaged over about 0.1 eV.", "The formation energy is relative to bcc Ba, hcp Mg, fcc Au and diamond Si.", "Our list of phases has no other structure of this formula, so none was compared."], "values": {"formation_energy_eV_per_atom": -0.587, "energy_above_hull_meV_per_atom": 85, "cohesive_energy_eV_per_atom": 3.69, "band_gap_eV": 0.0, "states_at_fermi_level_per_eV_per_atom": 0.38, "unenhanced_sommerfeld_coefficient_mJ_per_K2_per_mol_of_atoms": 0.89, "density_g_per_cm3": 10.24, "volume_Å3_per_atom": 24.46, "magnetic_order": "none", "formation_energy_with_spin_orbit_eV_per_atom": -0.59, "band_gap_with_spin_orbit_eV": 0.0, "states_at_fermi_level_with_spin_orbit_per_eV_per_atom": 0.38, "dimensions_of_bonding": 3, "is_polar": false, "nearest_neighbours_Å": {"Au–Si": 2.46, "Mg–Au": 2.67, "Ba–Au": 3.57}, "neighbours": {"Ba": "12 Au (3 at 3.57, 6 at 3.62 and 3 at 3.74 Å), 1 Si at 3.94 Å, 3 Mg at 4.01 Å and 3 Ba at 4.29 Å [3 more Si at 4.49 Å]", "Mg": "6 Au at 2.67 Å and 6 Ba at 4.01 Å [icosahedron]", "Au": "1 Si at 2.46 Å, 1 Mg at 2.67 Å, 4 Au (2 at 2.86 and 2 at 2.98 Å) and 4 Ba (1 at 3.57, 2 at 3.62 and 1 at 3.74 Å)", "Si": "6 Au at 2.46 Å and 2 Ba at 3.94 Å [6 more Ba at 4.49 Å]"}, "lowest_mixture_of_other_formulas": [{"formula": "BaAu3Si", "space_group": "P4/nmm", "share_of_atoms": 0.5, "formation_energy_eV_per_atom": -0.612, "structure_is_from": "OQMD"}, {"formula": "BaAu2", "space_group": "P6/mmm", "share_of_atoms": 0.3, "formation_energy_eV_per_atom": -0.816, "structure_is_from": "the Materials Project"}, {"formula": "MgAu", "space_group": "Pm-3m", "share_of_atoms": 0.2, "formation_energy_eV_per_atom": -0.61, "structure_is_from": "the Materials Project"}], "energy_above_that_mixture_meV_per_atom": 85}, "structure": {"cell": {"a": 6.786, "c": 18.403}, "sites": [["Ba", "6c", 0, 0, 0.2861], ["Mg", "3a", 0, 0, 0], ["Au", "18h", 0.1405, 0.8595, 0.1141], ["Si", "3b", 0, 0, 0.5]], "relaxed_in": "r²SCAN", "before_relaxation": {"source": "a calculated one from the Alexandria database", "space_group": "R-3m", "cell": {"a": 6.844, "c": 18.64}, "sites": [["Ba", "6c", 0, 0, 0.2853], ["Mg", "3a", 0, 0, 0], ["Au", "18h", 0.1413, 0.8587, 0.1131], ["Si", "3b", 0, 0, 0.5]]}}, "notes_on_the_results": {"notes": ["No lower state came from starting with parallel spins."]}, "run_times": {"relaxation_and_ground_state": ["The learned potential PET-MAD, first guess at the structure, which DFT may not use (10 atoms): 15 s on 4 vCPUs (AMD EPYC).", "r²SCAN single point, 5 runs (10 atoms): from 10 s (162 k-points, light settings) to 23 s (432 k-points) on 4 vCPUs (Intel Xeon), summing to 83 s.", "r²SCAN relaxation (10 atoms, 196 k-points, 4 steps): 5 s on 16 vCPUs (AMD EPYC).", "r²SCAN single point with band energies (10 atoms, 6×6×6 k-mesh, bands at 111 k-points): 22 s on 16 vCPUs (Intel Xeon).", "r²SCAN single point with density of states (10 atoms, 108 k-points, 864-point k-mesh for the density of states): 15 s on 16 vCPUs (Intel Xeon).", "r²SCAN+SOC single point with density of states (10 atoms, 108 k-points, 864-point k-mesh for the density of states): 36 s on 16 vCPUs (Intel Xeon).", "Together these used 27 vCPU-minutes."]}}